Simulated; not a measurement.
{"formula": "TiNbSn2Sb2", "space_group": "P4mm", "property": "electric field gradients and quadrupole couplings", "method": {"name": "r²SCAN", "program": "dft", "known_error": "In our tests on 74 crystals, 83 quadrupole couplings of various elements lay typically 10% from the measured ones, and within 25% four times in five, though small ones can be far off."}, "notes": ["The gradients are for atoms at rest. Vzz is the tensor's principal value of largest size. A coupling is the size of eQVzz/h, for the isotope's tabulated quadrupole moment Q (Stone, IAEA, INDC(NDS)-0833, 2021). A site's number counts its element's sites in the structure's order.", "Spin–orbit coupling is left out, which can move the gradients at and beside Sn and Sb. In our tests it moved some heavy elements' by next to nothing, and Bi's in Bi₂Se₃ by over half.", "The remaining notes are on the crystal's structure and ground state.", "r²SCAN puts grey tin, the reference for Sn, about 0.1 eV per atom too far below white tin, the metal (against the real difference in Mehl et al., arXiv:2010.07168). So a metal's formation energy can be about 0.1 eV too high for each Sn atom, as our fit to measured intermetallics also finds, with a wide scatter. That changes its energy above the hull only where elemental Sn is a competing phase."], "caution": "Some of these results are doubtful; see the notes after them.", "structure": {"cell": {"a": 3.949, "c": 8.426}, "sites": [["Ti", "1a", 0, 0, 0], ["Nb", "1b", 0.5, 0.5, 0.4733], ["Sn", "2c", 0.5, 0, 0.7369], ["Sb", "1a", 0, 0, 0.3443], ["Sb", "1b", 0.5, 0.5, 0.1213]], "relaxed_in": "r²SCAN", "starting_structure": "a calculated one from the Open Quantum Materials Database"}, "values": {"sites": {"Ti": {"Vzz_1e21_V_per_m2": -3.15, "asymmetry": 0.0, "isotope": "49Ti", "quadrupole_coupling_size_MHz": 18.8, "highest_NQR_line_MHz": 4.04}, "Nb": {"Vzz_1e21_V_per_m2": -7.8, "asymmetry": 0.0, "isotope": "93Nb", "quadrupole_coupling_size_MHz": 60.3, "highest_NQR_line_MHz": 10.1}, "Sn": {"Vzz_1e21_V_per_m2": -15.6, "asymmetry": 0.0}, "Sb1": {"Vzz_1e21_V_per_m2": -8.09, "asymmetry": 0.0, "Vzz_axis": "along c (towards a neighbouring Ti)", "isotope": "121Sb", "quadrupole_coupling_size_MHz": 106, "highest_NQR_line_MHz": 31.9}, "Sb2": {"Vzz_1e21_V_per_m2": 0.71, "asymmetry": 0.0, "Vzz_axis": "along c (towards a neighbouring Nb)", "isotope": "121Sb", "quadrupole_coupling_size_MHz": 9.3, "highest_NQR_line_MHz": 2.79}}}, "ground_state": {"method": "r²SCAN", "program": "dft", "energy_above_hull_meV_per_atom": 96, "magnetic_order": "none"}, "notes_on_the_results": {"notes": ["By Löwdin's projections, Sb1's p orbital along the axis of Vzz holds 1.18 electrons, and the two across it 1.10 each on average; Sb2's p orbital along the axis of Vzz holds 1.14 electrons, and the two across it 1.19 each on average. These counts move charge from anions to cations, so they compare only between sites with like neighbours, and to about 0.03 electron. In our tests an imbalance of under 0.2 electron followed the gradient poorly.", "At Ti, Nb and Sn, a coarser mesh of k-points may change the gradient by up to a quarter, or by 0.04 × 10²¹ V/m² where it is small."]}, "run_times": {"this_property": ["r²SCAN single point with electric field gradients (6 atoms, 3,072 k-points): 19 s on 16 vCPUs (Intel Xeon).", "r²SCAN single point with electric field gradients (6 atoms, 1,440 k-points): 40 s on 4 vCPUs (Intel Xeon).", "r²SCAN single point (6 atoms, 648 k-points): 26 s on 4 vCPUs (Intel Xeon).", "Together these used 9.5 vCPU-minutes."]}}